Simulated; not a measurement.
{"formula": "K2LiBO3", "space_group": "C2", "property": "relaxed structure and formation energy", "method": {"name": "r²SCAN", "program": "dft", "known_error": "On oxides and halides in our tests, it missed measured formation enthalpies by 0.07 eV per atom and volumes by 1% on average. Its competing phases and elements may have used any of our builds. Put on one zero, their energies agreed within 0.13 meV per atom in nine of ten, but about one magnetic run in fifty ended in another state."}, "notes": ["A learned potential took the relaxation's first steps, and DFT finished it. No distortion of lower symmetry was looked for, except any that an order of spins or orbitals brings, so the crystal may be unstable against one.", "The hull is built from a list of measured and predicted phases of these elements, in the same method. Most of those were relaxed by a learned potential and then loosely by DFT, which in a few left the potential's cell as it was.", "A label such as K1 counts that element's sites, in the structure's order.", "The formation energy is relative to bcc K, bcc Li, α-rhombohedral B and O₂ molecules.", "Our list of phases has no other structure of this formula, so none was compared.", "The gap in r²SCAN is typically 20 to 30% too narrow, by our tests."], "structure": {"cell": {"a": 8.718, "b": 6.062, "c": 7.329, "beta": 102.9}, "sites": [["K", "2a", 0, 0, 0], ["K", "2b", 0, 0.1625, 0.5], ["K", "4c", 0.1741, 0.6646, 0.6764], ["Li", "4c", 0.1354, 0.4066, 0.9687], ["B", "4c", 0.1477, 0.6389, 0.2166], ["O", "4c", 0.0674, 0.4374, 0.2116], ["O", "4c", 0.13, 0.8072, 0.3351], ["O", "4c", 0.2409, 0.6661, 0.0856]], "relaxed_in": "r²SCAN", "before_relaxation": {"source": "a measured one from the Crystallography Open Database", "space_group": "C2", "cell": {"a": 8.761, "b": 6.081, "c": 7.354, "beta": 102.57}, "sites": [["K", "2a", 0, 0, 0], ["K", "2b", 0, 0.1646, 0.5], ["K", "4c", 0.1737, 0.667, 0.6755], ["Li", "4c", 0.1389, 0.4034, 0.9695], ["B", "4c", 0.1483, 0.6371, 0.2167], ["O", "4c", 0.0675, 0.4376, 0.2132], ["O", "4c", 0.1313, 0.8081, 0.3337], ["O", "4c", 0.2416, 0.6651, 0.0863]]}}, "values": {"formation_energy_eV_per_atom": -2.229, "energy_above_hull_meV_per_atom": 0, "cohesive_energy_eV_per_atom": 4.8, "band_gap_eV": 4.48, "gap_is_direct": false, "least_direct_gap_eV": 4.49, "density_g_per_cm3": 2.53, "volume_Å3_per_atom": 13.48, "magnetic_order": "none", "dimensions_of_bonding": 3, "is_polar": true, "nearest_neighbours_Å": {"B–O": 1.37, "Li–O": 1.91, "K–O": 2.59}, "neighbours": {"K1": "8 O at 2.67 to 3.06 Å and 2 Li at 2.76 Å", "K2": "8 O (4 at 2.83 to 2.85 and 4 at 3.30 to 3.36 Å)", "K3": "6 O at 2.59 to 2.93 Å and 1 Li at 2.73 Å [2 more O at 3.49 to 3.50 Å]", "Li": "4 O at 1.91 to 2.01 Å [LiO₄, with angles of 75 to 123°]", "B": "3 O (1 at 1.37 and 2 at 1.40 Å)", "O1": "1 B at 1.40 Å, 2 Li at 1.97 and 2.01 Å and 4 K at 2.77 to 3.06 Å", "O2": "1 B at 1.37 Å and 6 K (5 at 2.59 to 2.83 and 1 at 3.30 Å)", "O3": "1 B at 1.40 Å, 2 Li at 1.91 and 1.92 Å and 4 K (3 at 2.67 to 2.93 and 1 at 3.36 Å)"}, "shortest_distances_of_other_pairs_Å": {"Li–Li": 2.5, "K–B": 2.84, "K–K": 3.37}, "lowest_mixture_of_other_formulas": [{"formula": "K4Li5(BO3)3", "space_group": "C2/c", "share_of_atoms": 0.6, "formation_energy_eV_per_atom": -2.293, "structure_is_by_analogy": true}, {"formula": "K3BO3", "space_group": "P2_1/c", "share_of_atoms": 0.4, "formation_energy_eV_per_atom": -2.101, "structure_is_by_analogy": true}], "energy_above_that_mixture_meV_per_atom": -13}, "measured": ["Measured at an unlisted temperature: a = 8.761 Å, b = 6.081 Å, c = 7.354 Å and β = 102.57° (Physics and Chemistry of Minerals (Germany) 22, 331, 1985; COD 1511199). The relaxed volume is 1.3% smaller. In the measured cell, the relaxed fractional coordinates put every atom within 0.04 Å of its measured place.", "Measured: density 2.42 g/cm³ (single crystal, directly measured density).", "Measured: density 2.5 g/cm³ (single crystal, calculated from the measured cell, X-ray diffraction).", "Measured: volume 13.66 Å³/atom (diffraction)."], "notes_on_the_results": {"notes": ["Through its 4 O, Li shares edges with 1 Li and 1 B, and corners with 2 Li (Li–O–Li 140°) and 2 B. Through its 3 O, B shares an edge with 1 Li, and corners with 2 Li. That count leaves out K.", "The relaxed crystal is itself among the listed phases, one from the Materials Project, and the Materials Project or the COD lists a sample in its space group.", "No moments survive from a start with parallel spins.", "The band gap is indirect, from a point near k = (0.39, 0.02, −0.09) to Γ. At their nearest, the two edges' k-points lie 0.28 Å⁻¹ apart. The least direct gap lies at Γ. Here k is in the reciprocal axes of the conventional cell."]}, "run_times": {"relaxation_and_ground_state": ["r²SCAN single point, 2 runs (14 atoms): 13 s (200 k-points) and 15 s (48 k-points, spin-polarised) on 4 vCPUs (AMD EPYC).", "r²SCAN relaxation (14 atoms, 48 k-points, 6 steps): 11 s on 4 vCPUs (AMD EPYC).", "r²SCAN single point with band energies (14 atoms, 48 k-points, bands at 86 k-points): 7 s on 16 vCPUs (AMD EPYC).", "r²SCAN single point with band energies, 2 runs (14 atoms, 48 k-points): 7 s (bands at 17 k-points) and 8 s (bands at 22 k-points) on 4 vCPUs (AMD EPYC).", "Together these used 5.5 vCPU-minutes."]}}